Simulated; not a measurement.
{"formula": "Cu2MnSnTe2Se2", "space_group": "C2", "property": "band gap and magnetic moments under pressure", "method": {"name": "r²SCAN+rVV10, from cells of slightly less and more volume with the shape and atoms relaxed, at 0 K", "program": "dft", "known_error": "In our tests of r²SCAN on nine mostly stiff crystals without moments, the gap's dE/d ln V was on average 1.0 eV from the measured one and its dE/dP 7 meV per GPa, though a soft crystal's error per GPa can be many times that, and those tests say nothing of a magnet's slopes."}, "notes": ["The slopes leave out spin–orbit coupling, which can change them.", "The remaining notes are on the crystal's structure and ground state.", "r²SCAN+rVV10 can choose the wrong magnetic order, or give one to a crystal that really has none."], "caution": "The crystal's structure or ground state is in some doubt; see the notes after the results.", "structure": {"cell": {"a": 13.155, "b": 5.941, "c": 5.935, "beta": 116.25}, "sites": [["Cu", "4c", 0.2499, 0, 0.2749], ["Mn", "2a", 0, 0.4722, 0], ["Sn", "2b", 0, 0.0193, 0.5], ["Te", "4c", 0.1394, 0.7454, 0.8947], ["Se", "4c", 0.136, 0.2555, 0.3815]], "relaxed_in": "r²SCAN+rVV10", "starting_structure": "a calculated one from the Open Quantum Materials Database"}, "values": {"gap_slope_with_pressure_meV_per_GPa": 24.1, "gap_slope_with_log_volume_eV": -1.37, "least_direct_gap_slope_with_log_volume_eV": -1.37, "log_moment_slope_with_log_volume": 0.13, "hydrostatic_bulk_modulus_GPa": 56.7}, "ground_state": {"method": "r²SCAN+rVV10", "program": "dft", "energy_above_hull_meV_per_atom": 54, "band_gap_eV": 0.21, "band_gap_with_spin_orbit_eV": 0.17, "magnetic_order": "antiferromagnetic"}, "notes_on_the_results": {"notes": ["With 1% less and more volume (steps of 0.01 in ln V), and the shape and atoms relaxed, in the same magnetic order, the pressure changes by +0.58 and −0.55 GPa, which is a bulk modulus of 56.7 GPa. Each 1% of volume changes a by 0.33%, b by 0.34% and c by 0.34%, and the angles too.", "The r²SCAN+rVV10 gap changes by +14 meV when squeezed and by −14 meV when stretched, so dE/d ln V is −1.37 eV and dE/dP is 24.1 meV per GPa.", "The gap stays direct, so the least direct gap has nearly the same slope.", "The integral of the spin density's size, which is 0.61 μB per atom, changes by −0.13% when squeezed and by +0.13% when stretched, so d ln m/d ln V is 0.13.", "The remaining notes are on the crystal's structure and ground state.", "The ground state's band edges weren't searched for again with spin–orbit coupling, so its gap with that may be too wide.", "Calculated moments can open a gap as narrow as this crystal's in one that is really a metal, as r²SCAN's do in TaSe₂, though a real gap may also be wider."]}, "run_times": {"this_property": ["r²SCAN+rVV10 relaxation in a fixed cell, 7 runs (16 atoms, 98 k-points, spin-polarised): from 47 s (1 step) to 2.5 min (5 steps) on 16 vCPUs, summing to 12 min.", "r²SCAN+rVV10 single point with band energies, 3 runs (16 atoms, 98 k-points, bands at 102 k-points, spin-polarised): 58 s each on 16 vCPUs (AMD EPYC), summing to 2.9 min.", "Together these used 3.8 vCPU-hours."]}}